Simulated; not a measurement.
{"subject": "A step of wet etching: the Y–O bond of YF₂(H₂O)–OY(OH)₂(H₂O), attacked in water by HCl, with 3 further water molecules", "context": "The cluster is a free molecule that stands for one site of Y₂O₃, with no lattice to hold it. A metal starts with at most four neighbours here, fewer than it has in many solids, and so may react far more easily than its film. Its levels include its uptake of water, which is taken to be fast, so they aren't like for like with a nonmetal's. It can take up only the case's own few waters, which it shares with any second metal, so it may still have too few. The etchant is met in hydrochloric acid and the SC-2 clean. Clusters and etchants are crossed systematically, so this needn't be a workable etch, and one step's rate isn't a film's etch rate.", "cluster_smiles": "[OH][Y]([OH])(<-[OH2])[O:2][Y:1](<-[OH2])([F])[F]", "etchant_smiles": "[ClH:3]", "numbered_atoms": "1 is the centre, 2 leaves it, and 3 or an atom like it attacks. Protons on N, O, S and halogens are free to move, so the names are of the starting forms.", "total_charge": 0, "method": {"search": "A learned potential (OrbMol-v2), with a correction for the solvent that we fitted to DFT, searched at random for the complexes, intermediates and saddles, with protons passing directly or by way of the other molecules. It kept only paths on which the named etchant breaks the named bond, though a water may bind the centre too, and which leave the cluster's other bonds whole. So an attack by another of the molecules, on another bond or on a capping group may be faster. It also left out structures with a further bridge to a metal, which can be much lower. Most of that search ran on a quicker network that we taught to copy the potential, which then refined the lowest. A second search tried more of the waters on each metal, and other ways of sharing them and their protons, at the minima and saddles of the likelier paths, and a third did so again at those that then seemed to decide the barrier. DFT converged those that seemed clearly lower, and ωB97M-V chose among them. B3LYP-D4 binds each of a metal's ligands about 10 kJ/mol more weakly than ωB97M-V. That, and its liking for H₃O⁺, were then allowed for in choosing those forms, the paths and the side wells. All structures are closed shells, so no path by way of radicals, or of the solid's own electrons and holes, was searched.", "structures_and_vibrations": "B3LYP-D4 in PySCF, in a C-PCM continuum of water with SMD's radii (but at least 2 Å for metals), then converged the lowest candidates, followed each saddle downhill to both its ends by relaxations in short steps, and gave the vibrations, by differences of its forces. Its basis is def2-SVP on H to F, and def2-TZVP on heavier atoms without the main groups' f functions, with diffuse functions on N, chalcogens and halogens. Every structure, vibration and energy here is from DFT or beyond. ", "energies": "Final energies are single points by PySCF, in the def2-TZVPD basis with density fitting, in SMD's continuum of water at 25 °C, with SMD18's radii for Br and I and at least 2 Å for each metal. Elements past Kr have def2's scalar-relativistic core potentials, and there is no other relativity, no spin–orbit coupling and no counterpoise correction. The second continuum is C-PCM, with 1.2 times the van der Waals radii (1.32 Å for H, and at least 2.4 Å for metals) and no surface tensions. The values in a vacuum are on the same structures. There most ions with two or more negative charges don't bind their last electrons, which only the basis holds in. CCSD(T) is a composite estimate of its basis limit in a vacuum, with ωB97M-V's solvation energy added: Hartree–Fock in quadruple zeta, MP2's correlation extrapolated from triple and quadruple zeta (both by PySCF), and Psi4's DLPNO-CCSD(T) less its local MP2 in triple zeta, with its normal cut-offs, but for a tight one on pairs and looser ones on triples. The bases are jun-cc-pV(n+d)Z for H, B to F and Al to Cl, cc-pwCVnZ for the d block, and aug-cc-pwCVnZ less its highest diffuse shell for the heavier p block, with core potentials from Cu on. The d block's outer cores and the heavier p block's d shells are correlated, and other cores are frozen. On 14 small reactions of ours, the local approximation was 0.014 eV (0.6% of their mean size) from canonical CCSD(T) on average, and at most 0.04 eV (3%), and bound every complex a little too weakly.", "charges_and_bond_orders": "Charges, Wiberg's bond orders (both in intrinsic atomic orbitals) and frontier levels are ωB97M-V's in SMD. Atoms are numbered by their lines in that point's own structure, and angles are in degrees.", "free_energies": "A free energy adds to each method's energy the zero-point and thermal terms of a rigid rotor and harmonic oscillator, with Grimme's free-rotor entropy for soft modes, at 1 mol/L. Each state is the lowest arrangement that was found for it, with no symmetry number or entropy of conformers, so values are for one bond. Changes of conformer and of hydrogen bonds, the moves of protons away from an intermediate's centre or within the reactants' and products' complexes, and a metal's uptake of water are all taken to be fast.", "barriers_and_rates": "The barrier is the largest rise in free energy along the path, from the separate reactants, their complex, or any intermediate that is reached before that rise's top. B3LYP-D4, with estimated thermal terms, judges which minima off the path are so reached. But where such a minimum seemed deep enough to raise the barrier, and its way in lay within about 30 kJ/mol of that top, ωB97M-V at 25 °C settles it for all methods. Every method's barrier is along the path that is lowest by ωB97M-V, which needn't be its own lowest. Rates are Eyring's, with no tunnelling or recrossing. The continuum is that of pure water at 25 °C at every temperature, which is a rough stand-in for a hot or concentrated bath, and its own entropy is counted in the energy. Bringing molecules together costs a gas's entropy here, so a barrier from the separate reactants probably grows too fast with temperature, by roughly 15 kJ/mol in 100 K, and these rates give no reliable activation energy."}, "known_errors": "These calculations missed their check against measurements, in every method. On 31 measured rates of molecules in water, ωB97M-V's barriers are 13 kJ/mol (17%) off on average, which is over a hundredfold in rate. It orders 49 of 53 clearly different pairs of molecules' rates rightly, but its differences are about as far off as the measured ones are large. Against 19 etch rates of Si, Ge and their compounds, each taken as one site's barrier, it's 27 kJ/mol (30%) off, and orders only 16 of 21 clear pairs rightly, so it doesn't predict selectivities. Its 22 activation energies are 30 kJ/mol (51%) too low on average. No molecule tested an oxidation, fluoride's attack on Si, or any bond of Si or Ge but Si–O, and nothing tested HfO₂, ZrO₂, a low-k film or any III–V compound but AlN. For metals, ωB97M-V's barriers are 15 kJ/mol (29%) too low on average for eight exchanges on dissolved Al and Ga. Against nine etch rates of metals' oxides they are 44 (54%) too low, and order only 8 of 14 clear pairs rightly. In our own tests, three new searches in place of the one, with an earlier and less thorough way of following them up, moved 102 barriers by 4 kJ/mol (6%) on average, 13 of them by over 10, and by at most 26. Converging and vibrating the structures again in a triple-zeta basis on every atom moved 21 smaller cases' barriers by 1.2 kJ/mol (1.4%) on average, and by at most 4. The forces leave out the grid's response. Adding it, on a finer grid, moved 34 structures' free energies by 0.3 kJ/mol on average (0.4% of a typical barrier), and by at most 3.", "separate_reactants": {"about": "The zero of every level is the cluster alone at 1 mol/L, and the etchant together with its waters at 1 mol/L, each in the continuum. That leaves out the coming together of Cl⁻ and H₃O⁺ from a dilute bath, whose free energy is +22 kJ/mol by ωB97M-V at 1 mol/L, from three waters round each. The cluster's form has OH(Y) and OH(Y)(Y) in place of the named form's O(Y)(Y) and OH₂(Y), since none was found that is clearly lower by ωB97M-V. Its metal has taken up no more water there, so the other levels include any that it then binds.", "cluster": {"centre": "Y6", "centre's_charge": 1.68, "centre's_neighbours": [{"atoms": "Y6–O5", "group": "OH(Y), which leaves", "length_ang": 2.232, "bond_order": 0.49, "charge": -0.84, "hydrogen_bonds_accepted": 0}, {"atoms": "Y6–O7", "group": "OH", "length_ang": 2.183, "bond_order": 0.58, "charge": -0.89, "hydrogen_bonds_accepted": 1, "angle_from_the_leaving_atom": 100}, {"atoms": "Y6–F8", "group": "F", "length_ang": 2.096, "bond_order": 0.62, "charge": -0.65, "hydrogen_bonds_accepted": 0, "angle_from_the_leaving_atom": 113}, {"atoms": "Y6–F9", "group": "F", "length_ang": 2.098, "bond_order": 0.61, "charge": -0.65, "hydrogen_bonds_accepted": 0, "angle_from_the_leaving_atom": 111}], "highest_filled_eV": -10.547, "lowest_empty_eV": 0.451}, "etchant_with_its_waters": {"molecules": "Cl⁻ + H₃O⁺ + 2 H₂O", "highest_filled_eV": -9.665}}, "mechanism": "binding first: the metal takes a new group, beside its waters or in place of one, and the bond breaks afterwards", "lowest_path_found": [{"point": "the reactants' complex", "molecules": "Y₂H₁₃O₈F₂⁺ + Cl⁻", "free_energy_at_25_C_kJ_per_mol": {"ωB97M-V": -141.9, "PBE0-D3(BJ)": -118.5, "r²SCAN-D4": -129.3, "LC-ωPBE-D3(BJ)": -131.5, "ωB97M-V in C-PCM": -183.6}, "energy_without_thermal_terms_by_ωB97M-V_kJ_per_mol": -208.9, "centre": "Y6", "centre's_charge": 1.56, "centre's_neighbours": [{"atoms": "Y6–O5", "group": "OH(Y), which leaves", "length_ang": 2.245, "bond_order": 0.47, "charge": -0.83, "hydrogen_bonds_accepted": 0}, {"atoms": "Y6–O7", "group": "OH₂", "length_ang": 2.432, "bond_order": 0.29, "charge": -0.72, "hydrogen_bonds_accepted": 0, "angle_from_the_leaving_atom": 82}, {"atoms": "Y6–F8", "group": "F", "length_ang": 2.104, "bond_order": 0.63, "charge": -0.64, "hydrogen_bonds_accepted": 0, "angle_from_the_leaving_atom": 126}, {"atoms": "Y6–F9", "group": "F", "length_ang": 2.144, "bond_order": 0.51, "charge": -0.64, "hydrogen_bonds_accepted": 1, "angle_from_the_leaving_atom": 109}, {"atoms": "Y6–O12", "group": "OH", "length_ang": 2.221, "bond_order": 0.55, "charge": -0.9, "hydrogen_bonds_accepted": 1, "angle_from_the_leaving_atom": 90}]}, {"point": "saddle 1", "what": "Between the two ends of its descents, Y6–Cl10 forms.", "unstable_mode_per_cm": "65i", "that_mode_mostly_changes": ["Y6–Cl10"], "free_energy_at_25_C_kJ_per_mol": {"ωB97M-V": -125.4, "PBE0-D3(BJ)": -96.4, "r²SCAN-D4": -109.8, "LC-ωPBE-D3(BJ)": -112.7, "ωB97M-V in C-PCM": -181.2}, "energy_without_thermal_terms_by_ωB97M-V_kJ_per_mol": -197.2, "centre": "Y6", "centre's_charge": 1.47, "centre's_neighbours": [{"atoms": "Y6–O5", "group": "OH(Y), which leaves", "length_ang": 2.282, "bond_order": 0.42, "charge": -0.84, "hydrogen_bonds_accepted": 0}, {"atoms": "Y6–O7", "group": "OH", "length_ang": 2.241, "bond_order": 0.5, "charge": -0.86, "hydrogen_bonds_accepted": 2, "angle_from_the_leaving_atom": 87}, {"atoms": "Y6–F8", "group": "F", "length_ang": 2.125, "bond_order": 0.58, "charge": -0.66, "hydrogen_bonds_accepted": 0, "angle_from_the_leaving_atom": 156}, {"atoms": "Y6–F9", "group": "F", "length_ang": 2.096, "bond_order": 0.63, "charge": -0.64, "hydrogen_bonds_accepted": 0, "angle_from_the_leaving_atom": 102}, {"atoms": "Y6–Cl10", "group": "Cl", "length_ang": 3.393, "bond_order": 0.18, "charge": -0.69, "hydrogen_bonds_accepted": 3, "angle_from_the_leaving_atom": 77}, {"atoms": "Y6–O12", "group": "OH₂", "length_ang": 2.447, "bond_order": 0.27, "charge": -0.72, "hydrogen_bonds_accepted": 0, "angle_from_the_leaving_atom": 82}]}, {"point": "intermediate 1", "what": "an intermediate with the bond whole, and a new group other than water on the metal", "molecules": "Y₂H₁₃O₈ClF₂", "free_energy_at_25_C_kJ_per_mol": {"ωB97M-V": -158.1, "PBE0-D3(BJ)": -123.1, "r²SCAN-D4": -139.3, "LC-ωPBE-D3(BJ)": -144.3, "ωB97M-V in C-PCM": -229.2}, "energy_without_thermal_terms_by_ωB97M-V_kJ_per_mol": -209.1, "centre": "Y6", "centre's_charge": 1.35, "centre's_neighbours": [{"atoms": "Y6–O5", "group": "OH(Y), which leaves", "length_ang": 2.28, "bond_order": 0.43, "charge": -0.84, "hydrogen_bonds_accepted": 0}, {"atoms": "Y6–O7", "group": "OH₂", "length_ang": 2.363, "bond_order": 0.33, "charge": -0.75, "hydrogen_bonds_accepted": 0, "angle_from_the_leaving_atom": 82}, {"atoms": "Y6–F8", "group": "F", "length_ang": 2.156, "bond_order": 0.51, "charge": -0.61, "hydrogen_bonds_accepted": 1, "angle_from_the_leaving_atom": 95}, {"atoms": "Y6–F9", "group": "F", "length_ang": 2.127, "bond_order": 0.59, "charge": -0.65, "hydrogen_bonds_accepted": 0, "angle_from_the_leaving_atom": 163}, {"atoms": "Y6–Cl10", "group": "Cl", "length_ang": 2.673, "bond_order": 0.64, "charge": -0.61, "hydrogen_bonds_accepted": 0, "angle_from_the_leaving_atom": 92}, {"atoms": "Y6–O12", "group": "OH₂", "length_ang": 2.435, "bond_order": 0.28, "charge": -0.71, "hydrogen_bonds_accepted": 0, "angle_from_the_leaving_atom": 82}], "imaginary_modes_counted_as_real_per_cm": ["63i"]}, {"point": "saddle 2", "what": "Between the two ends of its descents, Y6–O5 breaks.", "unstable_mode_per_cm": "82i", "that_mode_mostly_changes": ["O5–Y6"], "free_energy_at_25_C_kJ_per_mol": {"ωB97M-V": -112.3, "PBE0-D3(BJ)": -90.1, "r²SCAN-D4": -104.0, "LC-ωPBE-D3(BJ)": -104.1, "ωB97M-V in C-PCM": -173.2}, "energy_without_thermal_terms_by_ωB97M-V_kJ_per_mol": -164.3, "centre": "Y6", "centre's_charge": 1.46, "centre's_neighbours": [{"atoms": "Y6–O5", "group": "OH(Y), which leaves", "length_ang": 3.244, "bond_order": 0.07, "charge": -0.85, "hydrogen_bonds_accepted": 1}, {"atoms": "Y6–O7", "group": "OH₂", "length_ang": 2.337, "bond_order": 0.35, "charge": -0.75, "hydrogen_bonds_accepted": 0, "angle_from_the_leaving_atom": 83}, {"atoms": "Y6–F8", "group": "F", "length_ang": 2.13, "bond_order": 0.53, "charge": -0.61, "hydrogen_bonds_accepted": 1, "angle_from_the_leaving_atom": 84}, {"atoms": "Y6–F9", "group": "F", "length_ang": 2.076, "bond_order": 0.67, "charge": -0.62, "hydrogen_bonds_accepted": 0, "angle_from_the_leaving_atom": 166}, {"atoms": "Y6–Cl10", "group": "Cl", "length_ang": 2.654, "bond_order": 0.66, "charge": -0.6, "hydrogen_bonds_accepted": 0, "angle_from_the_leaving_atom": 83}, {"atoms": "Y6–O12", "group": "OH₂", "length_ang": 2.34, "bond_order": 0.34, "charge": -0.77, "hydrogen_bonds_accepted": 0, "angle_from_the_leaving_atom": 50}]}, {"point": "the products' complex", "molecules": "YH₉O₆ + YH₄O₂ClF₂", "free_energy_at_25_C_kJ_per_mol": {"ωB97M-V": -114.3, "PBE0-D3(BJ)": -93.2, "r²SCAN-D4": -105.2, "LC-ωPBE-D3(BJ)": -106.7, "ωB97M-V in C-PCM": -176.3}, "energy_without_thermal_terms_by_ωB97M-V_kJ_per_mol": -164.2, "centre": "Y6", "centre's_charge": 1.48, "centre's_neighbours": [{"atoms": "Y6–O5", "group": "OH₂(Y), which leaves", "length_ang": 3.885, "bond_order": 0, "charge": -0.72, "hydrogen_bonds_accepted": 0}, {"atoms": "Y6–O7", "group": "OH₂", "length_ang": 2.328, "bond_order": 0.36, "charge": -0.75, "hydrogen_bonds_accepted": 0}, {"atoms": "Y6–F8", "group": "F", "length_ang": 2.123, "bond_order": 0.54, "charge": -0.61, "hydrogen_bonds_accepted": 1}, {"atoms": "Y6–F9", "group": "F", "length_ang": 2.09, "bond_order": 0.64, "charge": -0.64, "hydrogen_bonds_accepted": 0}, {"atoms": "Y6–Cl10", "group": "Cl", "length_ang": 2.658, "bond_order": 0.66, "charge": -0.6, "hydrogen_bonds_accepted": 0}, {"atoms": "Y6–O12", "group": "OH₂", "length_ang": 2.301, "bond_order": 0.39, "charge": -0.77, "hydrogen_bonds_accepted": 0}]}], "barrier": {"at_25_C_kJ_per_mol": {"ωB97M-V": 45.8, "PBE0-D3(BJ)": 33.0, "r²SCAN-D4": 35.3, "LC-ωPBE-D3(BJ)": 40.2, "ωB97M-V in C-PCM": 56.1}, "range_over_the_methods_kJ_per_mol": 23.1, "that_range_as_percent_of_ωB97M-V's_barrier": 50, "by_ωB97M-V_it_runs": "from intermediate 1 to saddle 2", "its_parts_by_ωB97M-V_kJ_per_mol": {"energy_in_a_vacuum": 52.3, "the_continuum": -7.5, "zero_point_energy": -2.5, "thermal_enthalpy": -4.5, "minus_T_times_entropy": 7.9}, "the_same_rise_by_the_structures'_B3LYP-D4_kJ_per_mol": 38.3}, "rates": [{"celsius": 25, "barrier_by_ωB97M-V_kJ_per_mol": 45.8, "log10_of_the_rate_per_second_with_1_mol_per_L_of_etchant_with_its_parts_together": {"ωB97M-V": 4.8, "PBE0-D3(BJ)": 7.0, "r²SCAN-D4": 6.6, "LC-ωPBE-D3(BJ)": 5.7, "ωB97M-V in C-PCM": 3.0}}, {"celsius": 80, "barrier_by_ωB97M-V_kJ_per_mol": 47.4, "log10_of_the_rate_per_second_with_1_mol_per_L_of_etchant_with_its_parts_together": {"ωB97M-V": 5.9, "PBE0-D3(BJ)": 7.8, "r²SCAN-D4": 7.4, "LC-ωPBE-D3(BJ)": 6.7, "ωB97M-V in C-PCM": 4.3}}], "another_path": {"mechanism": "binding first: the metal takes a new group, beside its waters or in place of one, and the bond breaks afterwards", "points": ["the reactants' complex", "saddle 1", "intermediate 1", {"point": "saddle 3", "what": "Between the two ends of its descents, H21 moves from O13 to O5 and H26 moves from O11 to O13.", "unstable_mode_per_cm": "879i", "that_mode_mostly_changes": ["O13–H26", "O11–H26"], "free_energy_at_25_C_kJ_per_mol": {"ωB97M-V": -98.2, "PBE0-D3(BJ)": -84.6, "r²SCAN-D4": -98.4, "LC-ωPBE-D3(BJ)": -93.5, "ωB97M-V in C-PCM": -136.4}, "energy_without_thermal_terms_by_ωB97M-V_kJ_per_mol": -161.3, "centre": "Y6", "centre's_charge": 1.4, "centre's_neighbours": [{"atoms": "Y6–O5", "group": "OH₂(Y), which leaves", "length_ang": 2.516, "bond_order": 0.22, "charge": -0.69, "hydrogen_bonds_accepted": 0}, {"atoms": "Y6–O7", "group": "OH₂", "length_ang": 2.346, "bond_order": 0.34, "charge": -0.74, "hydrogen_bonds_accepted": 0, "angle_from_the_leaving_atom": 88}, {"atoms": "Y6–F8", "group": "F", "length_ang": 2.144, "bond_order": 0.53, "charge": -0.6, "hydrogen_bonds_accepted": 1, "angle_from_the_leaving_atom": 83}, {"atoms": "Y6–F9", "group": "F", "length_ang": 2.093, "bond_order": 0.65, "charge": -0.63, "hydrogen_bonds_accepted": 0, "angle_from_the_leaving_atom": 174}, {"atoms": "Y6–Cl10", "group": "Cl", "length_ang": 2.66, "bond_order": 0.65, "charge": -0.6, "hydrogen_bonds_accepted": 0, "angle_from_the_leaving_atom": 83}, {"atoms": "Y6–O12", "group": "OH₂", "length_ang": 2.389, "bond_order": 0.31, "charge": -0.74, "hydrogen_bonds_accepted": 0, "angle_from_the_leaving_atom": 79}], "other_changing_bonds": [{"atoms": "O5–H21", "length_ang": 1.031, "bond_order": 0.63}, {"atoms": "O11–H26", "length_ang": 1.206, "bond_order": 0.42}, {"atoms": "O13–H21", "length_ang": 1.542, "bond_order": 0.19}, {"atoms": "O13–H26", "length_ang": 1.217, "bond_order": 0.42}]}, {"point": "intermediate 2", "what": "an intermediate with the bond whole, and a new group other than water on the metal", "molecules": "Y₂H₁₃O₈ClF₂", "free_energy_at_25_C_kJ_per_mol": {"ωB97M-V": -113.7, "PBE0-D3(BJ)": -87.0, "r²SCAN-D4": -104.0, "LC-ωPBE-D3(BJ)": -102.4, "ωB97M-V in C-PCM": -146.9}, "energy_without_thermal_terms_by_ωB97M-V_kJ_per_mol": -183.5, "centre": "Y6", "centre's_charge": 1.41, "centre's_neighbours": [{"atoms": "Y6–O5", "group": "OH₂(Y), which leaves", "length_ang": 2.566, "bond_order": 0.2, "charge": -0.65, "hydrogen_bonds_accepted": 0}, {"atoms": "Y6–O3", "group": "OH₂", "length_ang": 2.359, "bond_order": 0.33, "charge": -0.75, "hydrogen_bonds_accepted": 0, "angle_from_the_leaving_atom": 101}, {"atoms": "Y6–F8", "group": "F", "length_ang": 2.144, "bond_order": 0.52, "charge": -0.62, "hydrogen_bonds_accepted": 1, "angle_from_the_leaving_atom": 75}, {"atoms": "Y6–F9", "group": "F", "length_ang": 2.095, "bond_order": 0.64, "charge": -0.63, "hydrogen_bonds_accepted": 0, "angle_from_the_leaving_atom": 173}, {"atoms": "Y6–Cl10", "group": "Cl", "length_ang": 2.665, "bond_order": 0.65, "charge": -0.6, "hydrogen_bonds_accepted": 0, "angle_from_the_leaving_atom": 81}, {"atoms": "Y6–O12", "group": "OH₂", "length_ang": 2.343, "bond_order": 0.34, "charge": -0.76, "hydrogen_bonds_accepted": 0, "angle_from_the_leaving_atom": 74}]}, {"point": "saddle 4", "what": "Between the two ends of its descents, Y6–O5 breaks.", "unstable_mode_per_cm": "126i", "that_mode_mostly_changes": ["O5–Y6"], "free_energy_at_25_C_kJ_per_mol": {"ωB97M-V": -106.6, "PBE0-D3(BJ)": -83.6, "r²SCAN-D4": -98.2, "LC-ωPBE-D3(BJ)": -97.1, "ωB97M-V in C-PCM": -142.7}, "energy_without_thermal_terms_by_ωB97M-V_kJ_per_mol": -169.1, "centre": "Y6", "centre's_charge": 1.43, "centre's_neighbours": [{"atoms": "Y6–O5", "group": "OH₂(Y), which leaves", "length_ang": 3.131, "bond_order": 0.07, "charge": -0.68, "hydrogen_bonds_accepted": 0}, {"atoms": "Y6–O3", "group": "OH", "length_ang": 2.215, "bond_order": 0.53, "charge": -0.89, "hydrogen_bonds_accepted": 1, "angle_from_the_leaving_atom": 106}, {"atoms": "Y6–F8", "group": "F", "length_ang": 2.143, "bond_order": 0.51, "charge": -0.62, "hydrogen_bonds_accepted": 1, "angle_from_the_leaving_atom": 68}, {"atoms": "Y6–F9", "group": "F", "length_ang": 2.087, "bond_order": 0.66, "charge": -0.62, "hydrogen_bonds_accepted": 0, "angle_from_the_leaving_atom": 156}, {"atoms": "Y6–Cl10", "group": "Cl", "length_ang": 2.738, "bond_order": 0.54, "charge": -0.63, "hydrogen_bonds_accepted": 1, "angle_from_the_leaving_atom": 65}, {"atoms": "Y6–O12", "group": "OH₂", "length_ang": 2.354, "bond_order": 0.33, "charge": -0.76, "hydrogen_bonds_accepted": 0, "angle_from_the_leaving_atom": 72}]}, "the products' complex"], "barrier_at_25_C_kJ_per_mol": {"ωB97M-V": 59.9, "PBE0-D3(BJ)": 39.6, "r²SCAN-D4": 41.0, "LC-ωPBE-D3(BJ)": 50.9, "ωB97M-V in C-PCM": 92.8}}, "net_reaction": {"about": "That bond's reaction with the neutral reagent, between separate molecules in the continuum with no explicit water, each at 1 mol/L but for water, which is pure. The form of [OH][Y]([OH])(<-[OH2])[O][Y](<-[OH2])([F])[F] that is used has OH(Y) and OH(Y)(Y) in place of the named form's O(Y)(Y) and OH₂(Y), since none was found that is clearly lower by ωB97M-V. Against eight measured equilibria, ωB97M-V's net reactions are 28 kJ/mol (109%) too favourable for the four in which HF replaces a borate's OH, and 6 (47%) off on average for the rest.", "smiles": "Cl + [OH][Y]([OH])(<-[OH2])[O][Y](<-[OH2])([F])[F] >> [OH2]->[Y]([F])([F])[Cl] + [OH][Y]([OH])([OH])<-[OH2]", "free_energy_at_25_C_kJ_per_mol": {"ωB97M-V": -36.9, "PBE0-D3(BJ)": -33.0, "r²SCAN-D4": -33.2, "LC-ωPBE-D3(BJ)": -31.6, "CCSD(T)": -37.9, "ωB97M-V in C-PCM": -23.8}, "energy_without_thermal_terms_by_ωB97M-V_kJ_per_mol": -23.7}, "starts_in_the_search": 10832, "series": ["MF₂(H₂O)–OM(OH)₂(H₂O), in which what changes is the element M", "YF₂(H₂O)–OY(OH)₂(H₂O) with each etchant"], "structures_ang": {"the separate cluster": ["O -1.307 -0.184 2.841", "Y 0.202 -0.568 1.391", "O 1.516 -2.129 1.977", "O 1.244 1.373 0.673", "O -0.793 -1.107 -0.535", "Y -0.757 0.159 -2.373", "O 0.264 1.927 -1.601", "F -2.675 0.580 -3.107", "F 0.430 -0.724 -3.862", "H -1.448 -0.585 3.709", "H 1.535 -2.689 2.763", "H -1.217 -1.977 -0.599", "H 2.211 1.433 0.646", "H 0.887 1.665 -0.259", "H -0.092 2.825 -1.662"], "the reactants' complex": ["O 2.403 0.841 2.250", "Y 0.774 0.806 0.926", "O -0.869 1.330 -0.784", "O 2.209 1.280 -0.911", "O 0.695 -1.351 0.288", "Y -1.259 -2.240 -0.372", "O -0.220 -2.068 -2.565", "F -1.611 -4.276 -0.768", "F -2.589 -0.670 -0.976", "Cl 0.639 0.782 -3.511", "O -0.991 0.198 2.326", "O -2.033 -2.035 1.699", "O 0.248 3.094 1.429", "H 3.198 0.991 2.769", "H -0.467 1.283 -1.682", "H 3.101 0.898 -0.908", "H 1.831 1.100 -1.811", "H -1.606 0.668 -0.824", "H 0.057 -1.174 -2.890", "H 1.505 -1.710 -0.103", "H -1.689 0.837 2.533", "H -0.655 -2.497 -3.318", "H -1.868 -2.707 2.375", "H -1.454 -0.713 2.132", "H 0.868 3.671 1.904", "H -0.217 3.660 0.793"], "saddle 1": ["O 3.011 0.301 1.825", "Y 1.105 0.630 1.023", "O -1.146 1.401 0.435", "O 1.626 1.598 -1.099", "O 0.738 -1.160 -0.269", "Y -1.306 -1.922 -0.940", "O -2.123 -1.018 0.941", "F -3.169 -1.860 -1.959", "F -1.174 -3.962 -0.477", "Cl -0.931 0.924 -2.750", "O -0.249 -0.469 2.620", "O -0.161 -2.061 -3.099", "O 1.073 2.828 1.995", "H 3.866 0.237 2.261", "H -1.194 1.471 -0.542", "H 0.890 1.442 -1.743", "H 1.819 2.548 -1.138", "H -1.710 0.598 0.641", "H -3.038 -1.163 1.217", "H 1.470 -1.407 -0.852", "H -1.057 -0.799 2.091", "H 0.136 -1.240 3.062", "H -0.586 -2.595 -3.789", "H -0.213 -1.131 -3.412", "H 1.885 3.300 2.238", "H 0.436 3.508 1.723"], "intermediate 1": ["O -2.845 1.241 0.906", "Y -1.309 -0.191 0.649", "O -2.607 -1.783 1.968", "O -0.102 -2.256 0.356", "O 0.018 0.767 -0.894", "Y 2.245 0.393 -1.203", "O 2.312 0.754 1.132", "F 2.123 -1.729 -0.842", "F 4.358 0.628 -1.255", "Cl 1.945 0.123 -3.846", "O 0.098 0.275 2.294", "O 2.255 2.816 -1.443", "O -2.559 -1.202 -1.207", "H -3.705 1.664 0.990", "H -3.242 -1.420 2.605", "H 0.766 -2.137 -0.123", "H -0.548 -3.004 -0.069", "H -2.135 -2.486 2.441", "H -0.110 0.943 2.962", "H -0.431 1.308 -1.559", "H 3.034 0.357 1.640", "H 1.437 0.570 1.655", "H 1.431 3.272 -1.678", "H 2.956 3.263 -1.944", "H -3.332 -0.718 -1.540", "H -2.052 -1.450 -1.996"], "saddle 2": ["O -2.898 1.428 0.947", "Y -1.272 0.079 0.535", "O -2.399 -1.428 2.094", "O -0.050 -1.981 0.290", "O -0.307 1.068 -1.201", "Y 2.856 0.349 -1.251", "O 2.667 0.568 1.068", "F 2.160 -1.653 -1.038", "F 4.932 0.395 -1.250", "Cl 2.470 0.352 -3.877", "O 0.309 0.749 1.927", "O 1.775 2.423 -1.186", "O -2.678 -1.100 -1.107", "H -3.730 1.346 1.428", "H -3.362 -1.355 2.191", "H 0.794 -1.916 -0.234", "H -0.504 -2.781 -0.015", "H -2.213 -2.380 2.058", "H 0.198 1.469 2.562", "H -0.666 0.997 -2.096", "H 3.132 -0.088 1.609", "H 1.698 0.653 1.463", "H 1.873 2.941 -0.373", "H 0.812 2.005 -1.177", "H -3.370 -0.572 -1.537", "H -2.225 -1.564 -1.830"], "the products' complex": ["O 1.275 -1.145 0.804", "Y -0.932 -0.882 0.825", "O -1.414 -1.661 2.732", "O -3.309 -1.022 0.251", "O -0.910 -0.241 -1.498", "Y 2.103 2.211 -1.432", "O 1.095 2.605 0.629", "F 0.211 1.963 -2.362", "F 2.898 4.144 -1.408", "Cl 3.502 1.428 -3.552", "O -0.964 1.297 1.233", "O 2.896 0.343 -0.347", "O -1.043 -3.062 -0.303", "H 1.717 -1.631 1.514", "H -1.752 -2.078 3.529", "H -3.949 -0.936 0.975", "H -3.639 -0.447 -0.458", "H 0.226 2.079 0.904", "H 0.962 3.527 0.893", "H -0.729 -0.922 -2.161", "H -0.513 0.600 -1.846", "H -1.343 1.626 2.060", "H 2.215 -0.310 0.157", "H 3.549 -0.217 -0.792", "H -0.306 -3.676 -0.153", "H -1.848 -3.592 -0.193"], "saddle 3": ["O -1.356 -2.131 0.428", "Y 0.426 -1.796 -0.753", "O 0.927 -3.601 -1.685", "O -0.717 -0.941 -2.653", "O 0.777 0.638 -0.651", "Y -1.231 2.049 -0.092", "O -2.060 0.225 1.129", "F -2.019 1.150 -1.871", "F -2.770 3.316 0.543", "Cl 0.141 3.946 -1.356", "O 1.908 -1.654 0.976", "O 0.098 2.325 1.874", "O 2.125 0.688 1.507", "H -2.085 -2.716 0.183", "H 1.310 -4.313 -2.207", "H -1.275 -0.143 -2.433", "H -1.279 -1.548 -3.158", "H -1.825 -0.743 0.872", "H -1.997 0.279 2.095", "H 1.214 0.983 -1.448", "H 1.432 0.776 0.132", "H 1.829 -2.239 1.743", "H 0.929 1.759 1.858", "H 0.376 3.219 2.125", "H 3.045 0.989 1.505", "H 2.078 -0.516 1.337"], "intermediate 2": ["O -0.373 -0.337 2.362", "Y -1.479 0.012 0.467", "O 2.052 -0.333 1.629", "O -0.677 -2.223 0.008", "O 0.060 0.086 -1.579", "Y 2.458 -0.081 -0.681", "O -2.917 -0.319 -1.478", "F 1.797 -2.112 -0.873", "F 4.490 -0.217 -0.192", "Cl 3.026 0.385 -3.243", "O -0.766 2.098 0.258", "O 1.730 2.090 -0.181", "O -3.429 0.218 1.373", "H -0.498 0.290 3.088", "H 1.069 -0.340 1.973", "H -0.736 -2.842 0.751", "H 0.265 -2.266 -0.311", "H 2.496 -1.084 2.049", "H 1.949 2.798 -0.805", "H -0.137 -0.608 -2.230", "H -2.598 -0.806 -2.254", "H -3.833 -0.606 -1.342", "H 0.707 2.159 0.009", "H -0.089 0.927 -2.044", "H -3.535 0.363 2.323", "H -1.035 2.748 0.922"], "saddle 4": ["O -0.570 -0.361 2.231", "Y -1.480 -0.120 0.082", "O 1.952 -0.264 2.136", "O -0.449 -2.274 -0.114", "O 0.121 -0.004 -1.755", "Y 2.672 0.018 0.060", "O -2.793 -0.426 -1.910", "F 2.112 -1.969 -0.516", "F 4.714 -0.031 0.486", "Cl 3.076 0.952 -2.482", "O -0.941 2.010 0.117", "O 1.598 2.099 0.300", "O -3.400 -0.247 1.017", "H -0.877 0.272 2.898", "H 0.473 -0.322 2.242", "H -0.600 -2.907 0.605", "H 0.537 -2.241 -0.258", "H 2.332 -0.989 2.652", "H 1.905 2.798 -0.297", "H 0.265 -0.795 -2.297", "H -3.752 -0.282 -1.902", "H -2.477 -0.106 -2.770", "H 0.562 2.106 0.240", "H 0.671 0.691 -2.163", "H -4.287 -0.198 0.636", "H -1.365 2.593 0.763"]}, "run_times": ["search by a learned potential (OrbMol-v2) plus a model of solvation (26 atoms): 583 s on 32 vCPUs (AMD EPYC).", "convergence of saddles, with the descents to their ends, by B3LYP-D4 in C-PCM water, in PySCF, 6 runs (26 atoms): 518 to 1,255 s each on 16 vCPUs (AMD EPYC, Intel Xeon).", "relaxation of the lowest candidates by B3LYP-D4 in C-PCM water, in PySCF, 7 runs (26 atoms): 129 to 875 s each on 16 vCPUs (AMD EPYC, Intel Xeon).", "search by a learned potential (OrbMol-v2) plus a model of solvation, 8 runs (11 to 26 atoms): 51 to 920 s each on 16 vCPUs (AMD EPYC, Intel Xeon).", "vibrations by B3LYP-D4 in C-PCM water, in PySCF, 9 runs (26 atoms): 668 to 1,451 s each on 32 vCPUs (AMD EPYC, Intel Xeon).", "def2-TZVPD single points in PySCF, in four functionals in SMD water, and in ωB97M-V also in C-PCM and a vacuum, 12 runs (26 atoms): 678 to 1,102 s each on 8 vCPUs (AMD EPYC, Intel Xeon).", "relaxation of the lowest candidates by B3LYP-D4 in C-PCM water, in PySCF (15 atoms): 813 s on 8 vCPUs (AMD EPYC).", "vibrations by B3LYP-D4 in C-PCM water, in PySCF (15 atoms): 398 s on 16 vCPUs (AMD EPYC).", "relaxation of the lowest candidates by B3LYP-D4 in C-PCM water, in PySCF, 4 runs (2 to 11 atoms): 16 to 324 s each on 4 vCPUs (AMD EPYC).", "vibrations by B3LYP-D4 in C-PCM water, in PySCF, 4 runs (2 to 11 atoms): 7 to 194 s each on 4 vCPUs (AMD EPYC).", "search by a learned potential (OrbMol-v2) plus a model of solvation, 3 runs (2 to 10 atoms): 9 to 288 s each on 4 vCPUs (AMD EPYC, Intel Xeon).", "def2-TZVPD single points in PySCF, in four functionals in SMD water, and in ωB97M-V also in C-PCM and a vacuum, 5 runs (2 to 15 atoms): 9 to 780 s each on 4 vCPUs (AMD EPYC)."]}